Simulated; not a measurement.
{"formula": "RbBeI3", "space_group": "C2/m", "property": "spin–orbit splittings at the band edges", "method": {"name": "r²SCAN with spin–orbit coupling", "program": "dft", "known_error": "In our tests on 11 semiconductors with no atom heavier than tellurium, r²SCAN's split-off energies were typically 5% under the measured ones (in Carrier and Wei, arXiv:cond-mat/0403409), while its gaps are usually too narrow, and its spin splittings have had only one test against measurement (Sakano et al., arXiv:1205.3005)."}, "notes": ["The bands, and so the gap, were made self-consistent with spin–orbit coupling, with no atom moved.", "The crystal has an inversion, which with time reversal keeps every level twofold, so no band's spins are split.", "The remaining notes are on the crystal's structure and ground state.", "The gap of a halide in r²SCAN+rVV10 is typically 25 to 35% too narrow, by our tests.", "With spin–orbit coupling a gap in r²SCAN+rVV10 is usually too narrow, so it needn't be nearer the real one than the gap without."], "caution": "Some of these results are doubtful; see the notes after them.", "structure": {"cell": {"a": 12.401, "b": 10.182, "c": 5.948, "beta": 93.21}, "sites": [["Rb", "4i", 0.1711, 0, 0.7513], ["Be", "4g", 0, 0.3445, 0], ["I", "4i", 0.3957, 0, 0.2172], ["I", "8j", 0.1179, 0.2158, 0.2403]], "relaxed_in": "r²SCAN+rVV10", "starting_structure": "a calculated one from the Alexandria database"}, "values": {"r²SCAN_gap_without_the_coupling_eV": 4.58, "r²SCAN_gap_with_the_coupling_eV": 4.34, "valence_top_at": "Γ", "conduction_bottom_at": "Γ", "valence_spin_splitting_meV": 0, "valence_spin_splitting_coefficient_α_eV_Å": 0, "conduction_spin_splitting_meV": 0, "conduction_spin_splitting_coefficient_α_eV_Å": 0}, "ground_state": {"method": "r²SCAN+rVV10", "program": "dft", "energy_above_hull_meV_per_atom": 6, "magnetic_order": "none"}, "notes_on_the_results": {"notes": ["Without the coupling, the valence edge at Γ has three levels within 343 meV. With it, the second pair of levels there lies 174 meV lower than the first, and the third 448 meV lower. The closest fit to one threefold level has a split-off energy of 272 meV. That doesn't count as a value, since levels so far apart may be unrelated, and fit by chance.", "Without the coupling, the conduction edge isn't a threefold level that lies clear of the other bands, so it gets no split-off energy."]}, "run_times": {"this_property": ["r²SCAN single point, 2 runs (10 atoms): 12 s (30 k-points) and 25 s (120 k-points) on 4 vCPUs (Intel Xeon).", "r²SCAN single point with band energies (10 atoms, 30 k-points, bands at 80 k-points): 13 s on 16 vCPUs (Intel Xeon).", "r²SCAN single point with band energies (10 atoms, 30 k-points, bands at 37 k-points): 31 s on 4 vCPUs (Intel Xeon).", "r²SCAN+SOC single point with band energies (10 atoms, 30 k-points, with a search for the band edges over many further k-points): 16 s on 16 vCPUs (Intel Xeon).", "Together these used 12 vCPU-minutes."]}}